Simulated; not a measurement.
{"formula": "Ca2CrSbO6", "space_group": "P2_1/c", "property": "infrared spectrum", "method": {"name": "r²SCAN+U (U = 1 eV on Cr), from the harmonic vibrations at Γ and the Born charges, with those charges from Berry phases, and with the electronic permittivity in HSE06", "program": "dft", "known_error": "In our tests of r²SCAN on 200 measured infrared and Raman lines of 41 crystals, half of the frequencies were within 1.6% and nine in ten within 7%, soft ones worst, but no intensity was compared with a measurement; none of those tests was on a magnet."}, "notes": ["In our tests HSE06's electronic permittivity was 5% below the measured one in MnO, and 7 to 25% below PBEsol+U's in four oxides.", "By symmetry, the optical modes are 12Ag + 12Bg, seen in Raman spectra alone; and 17Au + 16Bu, seen in infrared spectra alone.", "The lines are at their harmonic, transverse frequencies. Stability away from Γ wasn't calculated. Intensities are areas, averaged over directions and for a mole of the formula as it's written. A relative one has the largest as 100, and is null where symmetry forbids the line. Brackets give the direction of the field that is absorbed. Only the main shares of the kinetic energy are given. A line with no motion named may still stretch bonds.", "The values leave out spin–orbit coupling.", "The remaining notes are on the crystal's structure and ground state.", "In our tests on oxides, the gap in r²SCAN with a U missed measured ones by 0.5 eV on average, and was about as often too wide as too narrow.", "r²SCAN+U can choose the wrong magnetic order, or give one to a crystal that really has none."], "caution": "Some of these results are doubtful; see the notes after them.", "structure": {"cell": {"a": 5.404, "b": 5.518, "c": 9.386, "beta": 124.93}, "sites": [["Ca", "4e", 0.2376, 0.0485, 0.7493], ["Cr", "2a", 0, 0, 0], ["Sb", "2d", 0.5, 0, 0.5], ["O", "4e", 0.1593, 0.2044, 0.4542], ["O", "4e", 0.2506, 0.7074, 0.4528], ["O", "4e", 0.3403, 0.0266, 0.251]], "relaxed_in": "r²SCAN+U (U = 1 eV on Cr)", "starting_structure": "a calculated one from the Open Quantum Materials Database"}, "values": {"infrared_active_lines": 33, "strongest_line_cm-1": 630, "its_intensity_km_per_mol": 1005, "total_intensity_km_per_mol": 8435, "highest_polar_longitudinal_frequency_cm-1": 766, "lines": [{"frequency_cm-1": 121, "symmetry": "Au (∥ b)", "relative_intensity": 0, "raman_active": false, "kinetic_energy": "Sb 44%, O 26%, Ca 25%"}, {"frequency_cm-1": 139, "symmetry": "Bu (⊥ b)", "relative_intensity": 5, "raman_active": false, "kinetic_energy": "Sb 55%, O 24%, Ca 18%"}, {"frequency_cm-1": 164, "symmetry": "Ag", "relative_intensity": null, "raman_active": true, "kinetic_energy": "O 79%, Ca 21%"}, {"frequency_cm-1": 168, "symmetry": "Au (∥ b)", "relative_intensity": 2, "raman_active": false, "kinetic_energy": "Ca 73%"}, {"frequency_cm-1": 179, "symmetry": "Ag", "relative_intensity": null, "raman_active": true, "kinetic_energy": "Ca 91%"}, {"frequency_cm-1": 181, "symmetry": "Bu (⊥ b)", "relative_intensity": 14, "raman_active": false, "kinetic_energy": "Ca 53%, O 26%, Cr 21%"}, {"frequency_cm-1": 186, "symmetry": "Bg", "relative_intensity": null, "raman_active": true, "kinetic_energy": "Ca 71%, O 29%"}, {"frequency_cm-1": 194, "symmetry": "Au (∥ b)", "relative_intensity": 5, "raman_active": false, "kinetic_energy": "Ca 57%, Cr 20%"}, {"frequency_cm-1": 195, "symmetry": "Au (∥ b)", "relative_intensity": 0, "raman_active": false, "kinetic_energy": "Sb 77%"}, {"frequency_cm-1": 197, "symmetry": "Bg", "relative_intensity": null, "raman_active": true, "kinetic_energy": "O 77%, Ca 23%"}, {"frequency_cm-1": 198, "symmetry": "Ag", "relative_intensity": null, "raman_active": true, "kinetic_energy": "Ca 82%, O 18%"}, {"frequency_cm-1": 199, "symmetry": "Bu (⊥ b)", "relative_intensity": 29, "raman_active": false, "kinetic_energy": "Ca 58%, Sb 18%"}, {"frequency_cm-1": 217, "symmetry": "Bu (⊥ b)", "relative_intensity": 29, "raman_active": false, "kinetic_energy": "Ca 56%, O 28%"}, {"frequency_cm-1": 218, "symmetry": "Bg", "relative_intensity": null, "raman_active": true, "kinetic_energy": "O 88%"}, {"frequency_cm-1": 230, "symmetry": "Bg", "relative_intensity": null, "raman_active": true, "kinetic_energy": "Ca 75%, O 25%"}, {"frequency_cm-1": 233, "symmetry": "Au (∥ b)", "relative_intensity": 17, "raman_active": false, "kinetic_energy": "Ca 60%"}, {"frequency_cm-1": 250, "symmetry": "Bg", "relative_intensity": null, "raman_active": true, "kinetic_energy": "Ca 87%"}, {"frequency_cm-1": 258, "symmetry": "Au (∥ b)", "relative_intensity": 1, "raman_active": false, "kinetic_energy": "Cr 54%, O 31%"}, {"frequency_cm-1": 261, "symmetry": "Au (∥ b)", "relative_intensity": 0, "raman_active": false, "kinetic_energy": "O 76%"}, {"frequency_cm-1": 266, "symmetry": "Ag", "relative_intensity": null, "raman_active": true, "kinetic_energy": "Ca 77%, O 23%"}, {"frequency_cm-1": 280, "symmetry": "Ag", "relative_intensity": null, "raman_active": true, "kinetic_energy": "O 94%"}, {"frequency_cm-1": 287, "symmetry": "Bu (⊥ b)", "relative_intensity": 28, "raman_active": false, "kinetic_energy": "O 69%, Sb 18%"}, {"frequency_cm-1": 289, "symmetry": "Au (∥ b)", "relative_intensity": 11, "raman_active": false, "kinetic_energy": "O 89%"}, {"frequency_cm-1": 298, "symmetry": "Bu (⊥ b)", "relative_intensity": 40, "raman_active": false, "kinetic_energy": "O 47%, Sb 27%, Cr 21%"}, {"frequency_cm-1": 310, "symmetry": "Bu (⊥ b)", "relative_intensity": 4, "raman_active": false, "kinetic_energy": "O 45%, Ca 31%, Cr 17%"}, {"frequency_cm-1": 319, "symmetry": "Ag", "relative_intensity": null, "raman_active": true, "kinetic_energy": "O 86%"}, {"frequency_cm-1": 330, "symmetry": "Bu (⊥ b)", "relative_intensity": 9, "raman_active": false, "kinetic_energy": "Cr 46%, Sb 26%, O 23%"}, {"frequency_cm-1": 333, "symmetry": "Bu (⊥ b)", "relative_intensity": 13, "raman_active": false, "kinetic_energy": "Cr 54%, O 25%, Sb 17%"}, {"frequency_cm-1": 333, "symmetry": "Au (∥ b)", "relative_intensity": 17, "raman_active": false, "kinetic_energy": "Sb 36%, Cr 34%, O 29%"}, {"frequency_cm-1": 344, "symmetry": "Au (∥ b)", "relative_intensity": 85, "raman_active": false, "kinetic_energy": "O 45%, Cr 41%"}, {"frequency_cm-1": 350, "symmetry": "Au (∥ b)", "relative_intensity": 25, "raman_active": false, "kinetic_energy": "O 40%, Ca 25%, Cr 23%"}, {"frequency_cm-1": 355, "symmetry": "Bg", "relative_intensity": null, "raman_active": true, "kinetic_energy": "O 82%, Ca 18%"}, {"frequency_cm-1": 357, "symmetry": "Ag", "relative_intensity": null, "raman_active": true, "kinetic_energy": "O 92%"}, {"frequency_cm-1": 391, "symmetry": "Bg", "relative_intensity": null, "raman_active": true, "kinetic_energy": "O 92%"}, {"frequency_cm-1": 396, "symmetry": "Au (∥ b)", "relative_intensity": 1, "raman_active": false, "kinetic_energy": "O 68%, Cr 18%"}, {"frequency_cm-1": 403, "symmetry": "Bu (⊥ b)", "relative_intensity": 28, "raman_active": false, "kinetic_energy": "O 55%, Cr 29%"}, {"frequency_cm-1": 409, "symmetry": "Bu (⊥ b)", "relative_intensity": 80, "raman_active": false, "kinetic_energy": "O 69%, Cr 20%"}, {"frequency_cm-1": 420, "symmetry": "Bu (⊥ b)", "relative_intensity": 94, "raman_active": false, "kinetic_energy": "O 75%"}, {"frequency_cm-1": 434, "symmetry": "Bu (⊥ b)", "relative_intensity": 0, "raman_active": false, "kinetic_energy": "O 67%"}, {"frequency_cm-1": 437, "symmetry": "Bg", "relative_intensity": null, "raman_active": true, "kinetic_energy": "O 98%"}, {"frequency_cm-1": 455, "symmetry": "Ag", "relative_intensity": null, "raman_active": true, "kinetic_energy": "O 100%"}, {"frequency_cm-1": 457, "symmetry": "Au (∥ b)", "relative_intensity": 1, "raman_active": false, "kinetic_energy": "O 65%, Cr 20%"}, {"frequency_cm-1": 461, "symmetry": "Ag", "relative_intensity": null, "raman_active": true, "kinetic_energy": "O 100%"}, {"frequency_cm-1": 486, "symmetry": "Bg", "relative_intensity": null, "raman_active": true, "kinetic_energy": "O 99%"}, {"frequency_cm-1": 519, "symmetry": "Au (∥ b)", "relative_intensity": 11, "raman_active": false, "kinetic_energy": "O 72%, Cr 17%"}, {"frequency_cm-1": 578, "symmetry": "Bg", "relative_intensity": null, "raman_active": true, "kinetic_energy": "O 100%", "motion": "stretches Sb–O and Cr–O"}, {"frequency_cm-1": 582, "symmetry": "Ag", "relative_intensity": null, "raman_active": true, "kinetic_energy": "O 100%", "motion": "stretches Sb–O and Cr–O"}, {"frequency_cm-1": 583, "symmetry": "Ag", "relative_intensity": null, "raman_active": true, "kinetic_energy": "O 100%", "motion": "stretches Sb–O and Cr–O"}, {"frequency_cm-1": 606, "symmetry": "Bu (⊥ b)", "relative_intensity": 0, "raman_active": false, "kinetic_energy": "O 93%", "motion": "stretches Sb–O and Cr–O"}, {"frequency_cm-1": 613, "symmetry": "Au (∥ b)", "relative_intensity": 73, "raman_active": false, "kinetic_energy": "O 94%", "motion": "stretches Sb–O and Cr–O"}, {"frequency_cm-1": 615, "symmetry": "Au (∥ b)", "relative_intensity": 34, "raman_active": false, "kinetic_energy": "O 92%", "motion": "stretches Sb–O and Cr–O"}, {"frequency_cm-1": 626, "symmetry": "Au (∥ b)", "relative_intensity": 0, "raman_active": false, "kinetic_energy": "O 94%", "motion": "stretches Sb–O and Cr–O"}, {"frequency_cm-1": 630, "symmetry": "Bu (⊥ b)", "relative_intensity": 100, "raman_active": false, "kinetic_energy": "O 94%", "motion": "stretches Sb–O and Cr–O"}, {"frequency_cm-1": 636, "symmetry": "Bu (⊥ b)", "relative_intensity": 80, "raman_active": false, "kinetic_energy": "O 95%", "motion": "stretches Sb–O and Cr–O"}, {"frequency_cm-1": 722, "symmetry": "Bg", "relative_intensity": null, "raman_active": true, "kinetic_energy": "O 98%", "motion": "stretches Sb–O and Cr–O"}, {"frequency_cm-1": 736, "symmetry": "Bg", "relative_intensity": null, "raman_active": true, "kinetic_energy": "O 100%", "motion": "stretches Sb–O and Cr–O"}, {"frequency_cm-1": 753, "symmetry": "Ag", "relative_intensity": null, "raman_active": true, "kinetic_energy": "O 100%", "motion": "stretches Sb–O and Cr–O"}]}, "ground_state": {"method": "r²SCAN+U", "program": "dft", "energy_above_hull_meV_per_atom": 0, "magnetic_order": "ferromagnetic"}, "notes_on_the_results": {"notes": ["The second strongest line, at 420 cm⁻¹, is 94% as strong as the strongest, so a small error could make them change places.", "The Born charges, as means over directions and each element's atoms, are 2.45 for Ca, 3.49 for Cr, 5.16 for Sb and −2.26 for O.", "The remaining notes are on the crystal's structure and ground state.", "The gap depends on the magnetic order: on the k-points of the final runs in r²SCAN+U, an order with opposed spins at +2.5 meV per Cr has a gap about 0.3 eV wider than the given order's."]}, "run_times": {"this_property": ["r²SCAN+U finite-difference Γ-point phonons with their ground state (20 atoms, 72 k-points, spin-polarised): 12 min on 16 vCPUs (AMD EPYC).", "r²SCAN+U single point with Berry-phase polarisation, 31 runs (20 atoms, 144 k-points, spin-polarised): 53 s to 3.2 min each on 16 vCPUs, summing to 58 min.", "HSE06 single point (20 atoms, 24 k-points, spin-polarised): 36 s on 16 vCPUs (AMD EPYC).", "HSE06 DFPT permittivity and Born charges with their ground state (20 atoms, 24 k-points, spin-polarised): 15 min on 32 vCPUs (AMD EPYC).", "Together these used 27 vCPU-hours."]}}